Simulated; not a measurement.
{"formula": "CuNb2O6", "space_group": "P-1", "property": "magnetic ground state among collinear orders", "method": {"name": "r²SCAN", "program": "dft", "known_error": "On insulators without a U in our tests, it told rightly whether a magnet has a net moment or is an antiferromagnet in 124 of 135, missed measured ordered moments by 0.4 μB on average, and gave an order to 9 of 22 that really have none. Its competing phases and elements may have used one too. Put on one zero, their energies agreed within 0.13 meV per atom in nine of ten, but about one magnetic run in fifty ended in another state."}, "notes": ["The moments are spins alone, and a site's is that within a sphere whose radius is about 0.4 of its atom's shortest bond.", "A label such as O1 counts that element's sites, in the structure's order."], "caution": "Some of these results are doubtful; see the notes after them.", "values": {"magnetic_order": "antiferromagnetic", "kind_of_order_is_decided_in_this_method": true, "net_moment_μB_per_formula_unit": 0.0, "site_moments_μB": {"Cu": [0.68, -0.68], "O1": [0.05, -0.05], "O2": [0.06, -0.06]}, "list_of_orders": [{"order": "the ground state's order (spins opposed in none of the Cu–Cu pairs at 3.85 Å, none at 5.15 Å and all at 6.47 Å)", "energy_meV_per_magnetic_atom": -10.4}, {"order": "spins opposed in all of the Cu–Cu pairs at 3.85 Å, none at 5.15 Å and all at 6.47 Å", "energy_meV_per_magnetic_atom": -10.4}, {"order": "spins opposed in all of the Cu–Cu pairs at 3.85 Å, all at 5.15 Å and none at 6.47 Å", "energy_meV_per_magnetic_atom": -8.3}, {"order": "spins opposed in none of the Cu–Cu pairs at 3.85 Å, all at 5.15 Å and none at 6.47 Å", "energy_meV_per_magnetic_atom": -8.1}, {"order": "parallel spins", "energy_meV_per_magnetic_atom": 0}]}, "structure": {"cell": {"a": 3.849, "b": 5.148, "c": 6.534, "alpha": 66.04, "beta": 85.95, "gamma": 71.2}, "sites": [["Cu", "1a", 0, 0, 0], ["Nb", "2i", 0.1712, 0.636, 0.6416], ["O", "2i", 0.0152, 0.9746, 0.7085], ["O", "2i", 0.2442, 0.3052, 0.8974], ["O", "2i", 0.3134, 0.3937, 0.4263]], "relaxed_in": "r²SCAN", "starting_structure": "a calculated one from the Open Quantum Materials Database"}, "ground_state": {"method": "r²SCAN", "program": "dft", "energy_above_hull_meV_per_atom": 31}, "notes_on_the_results": {"notes": ["By their coarse meshes of k-points, the list's energies can be several meV off.", "Another structure of this formula, a measured one (COD 1006090) in space group P2_1/c, lies 29 meV per atom below the crystal.", "Spins are parallel out to 5.34 Å, and opposed in all of the Cu–Cu pairs at 6.47 Å and in all at 6.53 Å. The spins form alternating (001) layers, 6.0 Å apart.", "This is the lowest state found from ten collinear starts. The list's distances and energies, per Cu, are from rougher runs with fewer k-points, on the structure relaxed from parallel spins. With the full k-points, and relaxed only where that promised a gain, this state lies 10.4 meV per Cu below parallel spins. Relaxing this order promised next to no gain, so its structure is the one to which the parallel start relaxed. The list leaves out further states, from −5.4 up.", "By our own fit to the orders' energies, the couplings compete. So a non-collinear order, which this search leaves out, is likely to be lower.", "Without a U, the gap in r²SCAN of a compound with moments on an open d shell can be several times too narrow."]}}